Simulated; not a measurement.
{"formula": "CoNiIr", "space_group": "C2/m", "property": "orbital make-up of the electronic states", "method": {"name": "r²SCAN, with Löwdin's projections of the states", "program": "our DFT code", "known_error": "In our tests on 61 crystals, our DFT code and VASP agreed within 0.05 eV on a centre and 1 point on a share nine times in ten, but another choice of orbitals often changes a share by 10 to 60% of itself, and typically moves a centre by 0.1 eV, or by 0.3 for an early metal's d and 0.7 for a metal's p."}, "notes": ["Our DFT code projects the states on free atoms' orbitals, made orthogonal by Löwdin's method, and our own script averages over energy, so counts and shares are approximate.", "A shell's centre is the mean energy of the middle 80% of its filled states, over all its element's atoms, and its marks are the means around their 10% and 90% points. Its count includes its share of the bonds, so a formally empty shell has one too.", "Energies are from the Fermi level, and states are counted down to −12 eV. A shell may have gaps between its marks, so its centre is a mean and needn't be a level. Weight in a distant band can pull a mark far out, and the centre too.", "Densities of states are of both spins, and are converged to about 5%, except beside narrow peaks and in dips. Those at the Fermi level are averaged over about 0.1 eV, so beside a steep edge they take in its tail.", "The rest of the states lies in shells that aren't named, such as most elements' outer s, or in no orbital, as between the atoms. Most metals' empty p shells aren't projected on, so their neighbours' counts and shares take in part of that weight.", "These states are calculated without spin–orbit coupling, which would split Ir 5d.", "The remaining notes are on the crystal's structure and ground state.", "r²SCAN puts the magnetic metals Cr, Fe and Co too low in energy beside many of their compounds, so one that has been made can seem unstable, most of all where that element is among its competing phases.", "The magnetic orders were compared without spin–orbit coupling, which is strong on Ir, and can change which is lowest.", "r²SCAN can give a metal moments that are too large, or that the real one lacks, and can choose the wrong order."], "structure": {"cell": {"a": 8.504, "b": 2.622, "c": 7.192, "beta": 114.81}, "sites": [["Co", "4i", 0.1688, 0, 0.0831], ["Ni", "4i", 0.167, 0, 0.5839], ["Ir", "4i", 0.5002, 0, 0.2483]], "relaxed_in": "r²SCAN", "starting_structure": "a calculated one from the Alexandria database"}, "values": {"filled_shells": {"Co 3d": {"electrons_per_atom": 7.7, "centre_eV": -2.9, "lower_mark_eV": -5.3, "upper_mark_eV": -0.7}, "Ni 3d": {"electrons_per_atom": 8.8, "centre_eV": -2.21, "lower_mark_eV": -4.4, "upper_mark_eV": -0.6}, "Ir 5d": {"electrons_per_atom": 8.0, "centre_eV": -3.51, "lower_mark_eV": -5.9, "upper_mark_eV": -0.7}}, "states_at_the_fermi_level_per_eV_per_atom": 0.96, "mean_states_per_eV_per_atom_in_ranges_from_the_fermi_level": {"−1.5 to 0 eV": 1.45, "−0.3 to 0 eV": 1.07, "0 to 0.3 eV": 0.87, "0 to 1.5 eV": 0.95}, "shares_at_the_fermi_level_percent": {"Ni 3d": 34, "Co 3d": 33, "Ir 5d": 26, "the rest": 7}, "states_at_the_fermi_level_per_eV_per_atom_of_its_element": {"Co 3d": 0.96, "Ni 3d": 0.97, "Ir 5d": 0.75}}, "ground_state": {"method": "r²SCAN", "program": "our DFT code", "energy_above_hull_meV_per_atom": 59, "magnetic_order": "ferromagnetic"}, "notes_on_the_results": {"notes": ["Within 1.5 eV of the Fermi level the density of states, per eV and atom and averaged over about 0.1 eV, is highest (1.85) at −0.85 eV. Within 1.5 eV of the Fermi level it is lowest (0.53) at the upper end of that range."]}, "run_times": {"this_property": ["Our DFT code, r²SCAN single point with density of states (6 atoms, 14×14×14 k-mesh, 27×27×27 k-mesh for the density of states, spin-polarised): 5.9 min on 16 vCPUs (Intel Xeon)."]}}